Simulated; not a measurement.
{"formula": "Sr3ZnO", "space_group": "Pm-3m", "property": "plasma frequency and Fermi velocity", "method": {"name": "r²SCAN+rVV10", "program": "The DFT code and BoltzTraP2 26.3.1", "known_error": "In our tests on 28 metals, its plasma frequencies missed the measured ones by 13% in the median and were mostly too high, most of all in the magnets Fe and FeSn, at 1.7 and 2.6 times the measured."}, "notes": ["BoltzTraP2 interpolated the bands from 90 irreducible k-points. The sums over the Fermi surface are at 300 K, without spin–orbit coupling, averaged over magnetic domains. The plasma frequency is Drude's, unscreened. All electrons are taken to have one mean free path λ, which isn't calculated. Correlations that make electrons heavier are left out.", "These are the figures of the magnetic order that is given, and can change much with that order."], "caution": "The crystal's structure or ground state is in some doubt; see the notes after the results.", "values": {"plasma_frequency_eV": 2.83, "rms_fermi_velocity_1e5_m_per_s": 3.27, "resistivity_times_mean_free_path_1e-16_ohm_m2": 23.9}, "structure": {"cell": {"a": 5.134}, "sites": [["Sr", "3c", 0, 0.5, 0.5], ["Zn", "1a", 0, 0, 0], ["O", "1b", 0.5, 0.5, 0.5]], "relaxed_in": "r²SCAN+rVV10", "starting_structure": "a calculated one from the Alexandria database"}, "ground_state": {"method": "r²SCAN+rVV10", "program": "dft", "energy_above_hull_meV_per_atom": 70, "magnetic_order": "antiferromagnetic"}, "notes_on_the_results": {"notes": ["On their own k-mesh, these sums have 0.78 states per eV and atom at the Fermi level.", "The remaining notes are on the crystal's structure and ground state.", "Only some starts reach its moments, and DFT often gives such a metal moments that the real one lacks, so this one's may not be real."]}, "run_times": {"this_property": ["r²SCAN+rVV10 single point with band energies, 3 runs (10 atoms, 432 k-points, spin-polarised): from 19 s (bands at 40 k-points) to 38 s (bands at 320 k-points) on 16 vCPUs (AMD EPYC), summing to 78 s.", "BoltzTraP2, band interpolation and Boltzmann transport, 2 runs (10 atoms, 10 bands): 6 s (40 irreducible k-points) and 7 s (90 irreducible k-points) on 4 vCPUs (AMD EPYC).", "Together these used 22 vCPU-minutes."]}}